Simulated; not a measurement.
{"film": "amorphous In–Ga–Zn oxide (In:Ga:Zn = 2:1:3)", "defect": "one added H", "method": "Plane-wave PAW DFT in our DFT code, at the one k-point (¼, ¼, ¼) and at the film's own fixed lattice. r²SCAN found the structures, with the middle of a smooth cutoff at 330 eV in the searches and then at 540 eV. HSE06, DD-PBE0 and HISS are single points at those structures, at 510 eV. DD-PBE0 has 1/ε∞ = 0.26 of exact exchange, by the film's calculated ε∞, and HISS is a double range-separated hybrid. An even number of electrons was relaxed without spin, and then tested for a lower magnetic state in r²SCAN, but in the hybrids only at saddles with a narrow gap. \"HSE06, relaxed\" is no single point, but has each structure converged again in HSE06. At each charge DFT relaxed starting structures about the site, and for a full shell that stayed there a learned potential proposed more. The lowest form at the site was taken, which needn't be the lowest in the cell. Where hops were searched, it then settled, step by step, into any lower minimum that it reaches with its electrons kept, either over less than 0.2 eV or, if that minimum is no hop away, by a way no higher than its lowest hop. Values are for the settled form unless they say otherwise. H was searched throughout one sphere, of radius 3.5 Å about an O, so its forms lie at different places. At +1 it's a hydroxyl. At −1 it was searched as H⁻ on metal, and separately as a hydroxyl beside two electrons that metals trap within 4.2 Å of the H, and a level takes the lower of those in each method unless it says otherwise. That second search mostly began by drawing two metals together as the O between them made way. It had no learned potential, hops or settling, so how fast its form arises is unknown, and charge 0 wasn't started from it. A formation energy has the Fermi level at the conduction edge, counts O from ½O₂ and H from ½H₂ at rest, and has Kumagai and Oba's correction for a charge's images. A level (q/q′) is the Fermi level at which those charges tie. Levels are counted from the same method's conduction edge in the perfect cell, with its atoms at rest, so a negative one is in the gap and a positive one in the band. A hop moves an O or H by over 1.5 Å to another site, or changes what an H is bonded to. It keeps any trapped electrons at every minimum and saddle on its way, and in r²SCAN has a barrier back of at least 0.15 eV. Its barrier is r²SCAN's highest saddle over the start, with no zero-point energy or correction for images. Where it has several, those within 0.1 eV of that one were tested too, and some lower ones, as where its prefactor is large. Its rate adds the waiting time over any of them that lengthens the wait by a quarter or more in some method. An untested one may still be the slowest. A rate is along that one way, and counts no time in any minimum but the start. A hop's end may fall further. A single hop may be undone, so these aren't the activation energies of diffusion. Rates are from harmonic transition-state theory with quantum modes and no thermal expansion, times Skodje and Truhlar's tunnelling factor for a parabolic barrier. A prefactor is one saddle's rate divided by exp(−barrier/kT), so it includes the zero-point energy, which the barrier leaves out. Every method's rate has r²SCAN's prefactor, in which any other mode within 15 cm⁻¹ of zero counts as 15. A site that has no such form, as one that traps nothing, has no value. A hop is a site's lowest of its sort in r²SCAN, even where the defect would sooner ionise. A site has no value where none of that sort was converged, and may have none where its search suggests a lower one, so those that have one needn't be typical. Nor has it one in a method in which the hop is shallow, with a filled level at its start or a counted saddle over the conduction edge or within 0.3 eV of it. Two sites of a cell that give the same values, as where they lead to one form, count once. Each quantity is over the sites that have it in all the methods shown, and a method that lacks over a fifth of its sites isn't shown. Sites are grouped by the metals about the vacant site, the hydroxyl's O or the hydride, and for a level about the O that was taken out.", "film's_making": "The film is modelled by 7 cubic, periodic and stoichiometric cells of 162 atoms, with no surface and no hydrogen of their own. A learned potential cooled each from a melt, at 10 K/ps from 1,900 to 700 K, at no pressure. 3 more of this film's cells were dropped for beginning to crystallise. r²SCAN relaxed the cells to zero pressure, though a cube keeps a shear stress of about 1 GPa, and aged them: it put a vacancy (neutral, and +2) or a proton at each O, or a hydride beside each metal atom, relaxed, undid that and relaxed again, and kept any form that was over 0.04 eV lower with no O–O or metal–metal bond. A wider search can still find lower ones. A sputtered or ALD film isn't made so, and its structure may differ.", "known_errors": {"levels": "At 34 sites r²SCAN's search was repeated with twice the effort and another seed. Of their 60 forms, 49 kept their energy within 0.05 eV. Seven came out lower, by up to 0.4 eV (about 30% of r²SCAN's gap), and four higher, by up to 0.75. Forms in five compositions were relaxed again in cells eight times as large, in r²SCAN at the lower cutoff and with no new search. Some bare vacancies then gave their electrons to the band, and fell by 0.4 to 1.5 eV (30% of r²SCAN's gap or more), so the small cell can hold forms that a film wouldn't. They were all three neutral ones whose filled level lay within 0.3 eV of the conduction edge, three of 13 from there to 0.7, and seven of nine at +1 within 0.6, but none of 13 deeper forms. With electrons kept at the defect, 39 levels moved by 0.05 eV (root mean square; 4% of that gap), and 81 formation energies by 0.06, but 20 others, in which more than five atoms move over 0.5 Å, by 0.18 (15%). At the same structures, 16 r²SCAN levels differed in VASP by 0.04 eV, and 40 formation energies by 0.07 (root mean squares; 3 and 5% of the gap). From each method's conduction edge, 29 levels lay on average 0.57 eV higher in r²SCAN than in the RPA with G₀W₀'s edge, and 0.40 higher in HSE06 (19 and 14% of G₀W₀'s gap). DD-PBE0's and HISS's differed from the RPA's by 2 and 5% of it (root mean squares), though their gaps are 17% wider. Those tests were made before the hydroxyl was searched at −1. With about twice the starts its energy stayed within 0.05 eV at 17 of 24 sites, fell at six, by up to 0.3 eV (about 25% of r²SCAN's gap), and rose at one, by 0.4. A site then also starts from the whole cell's other minima, which lowered about one in eight, by a median of 0.3 eV and up to 1.2. Others may be missed by as much. In cells eight times as large, 20 forms with two electrons trapped beside one H were relaxed again too. Five of the nine whose filled level lay over r²SCAN's conduction edge or within 0.3 eV of it gave them to the band, but none of 11 deeper ones. With their electrons kept, their levels moved by 0.05 eV (root mean square; 3% of r²SCAN's gap). With the hydroxyl, 13 r²SCAN levels differed in VASP by 0.02 eV (2% of the gap), and 11 lay on average 0.57 eV over the RPA's, HSE06's 0.36 over, DD-PBE0's 0.04 under and HISS's 0.06 over (19, 12, 1 and 2% of G₀W₀'s gap). The correction for images puts its whole charge at the H, which by a model of two point charges lowers its level by about 0.02 eV.", "hops": "At 34 sites r²SCAN's search was repeated with twice the effort and another seed. Of their 50 lowest barriers, 37 stayed within 0.05 eV. The rest moved by a median of 24%, and three several-fold, mostly as the defect began in another form. At the full cutoff and with opposite finite differences, 12 hops' r²SCAN prefactors moved by 0.08 of a decade (root mean square; 20%), but the harmonic approximation itself wasn't tested. Converged again in cells eight times as large, in r²SCAN at the lower cutoff, 61 barriers moved by 0.10 eV (root mean square; 12% of their mean), and most where the defect rearranges the film widely. Nine more had saddles whose filled level lay over r²SCAN's conduction edge or within 0.3 eV of it, and at least four of those ionised. Even with their electrons kept at the defect, the nine fell by 25% on average (17% in HSE06 at those structures), and two by over 75%. At the same structures, 31 r²SCAN barriers differed in VASP by 0.05 eV (root mean square; 6%). Against the RPA at the same structures, 36 barriers of defects with H were on average 12% lower in r²SCAN, and 7 to 8% in HSE06 and DD-PBE0, while HISS's scattered by 12%. For 24 of bare vacancies, the root mean square difference was 5% in HSE06 and DD-PBE0, 10% in r²SCAN and 14% in HISS. "}, "lab_check": {"levels": "We found no measured thermodynamic level or formation energy of this defect in an amorphous film, so those and their trends with composition are unchecked. r²SCAN and HSE06 make H a shallow donor in crystalline ZnO, In₂O₃ and β-Ga₂O₃, as H or muonium is observed to be, while DD-PBE0 and HISS put its (+1/−1) level 0.3 eV under β-Ga₂O₃'s conduction edge. In dense amorphous InGaZnO₄ each method makes the lowest H⁺ stabler than the lowest H⁻ up to the conduction edge, in all eight cells, and in HSE06 no neutral atom was stable at any of 58 sites, as measured carriers and muons imply. A hydroxyl beside two trapped electrons, which was searched after that check, is stabler than the cell's lowest H⁺ at the edge in one of them in DD-PBE0 and HISS, and in none in r²SCAN or HSE06. With no bar set, H⁻'s filled level there (at the 50 or so sites where it stood out from the valence band) was on average 27% shallower in HSE06 than a measured state that grows with H but may be OH's, and 3 to 6% deeper in HISS and DD-PBE0. Five of hydrogen's harmonic wavenumbers in crystalline ZnO and In₂O₃ were 5.3% from measured ones in r²SCAN (root mean square, with the stretches' anharmonicity taken out), which just misses our bar of 5%. HSE06's gap of amorphous InGaZnO₄ is 21% under measured ones, and DD-PBE0's and HISS's are 8 to 9% over.", "hops": "We found no measurement of single hops in a film, or of H⁻'s, so only H⁺'s long-range diffusion was tested. For H⁺ in crystalline In₂O₃, HSE06's diffusivity at 450 °C was 6 times the measured one, within our bar of 30 times, but its activation energy was 44% (0.21 eV) too high, which misses our bar of 25%. In amorphous InGaZnO₄, HSE06's diffusivity (a geometric mean of eight cells) was off from four measured ones by a factor of 12 (from the logarithms' root mean square), within the bar of 30, being about 12 times too low at 100 °C and 19 times too high at 400. Its activation energy was 54% (0.44 eV) over the slope through those four, which misses the bar of 25%, and the other methods' were 46 to 68% over. The search was widened after the first comparison, in which HSE06 had a factor of 14 and 61%. The four are from one study, by way of a later paper's figure, of films rich in H whose ratio we took to be 1:1:1, and don't lie on one line: deuterium's slope up to 200 °C is 0.89 eV, and H's from 300 °C is 1.29. In crystalline ZnO, where we set no bar as measured slopes disagree, HSE06's diffusivity at 300 °C was about 85 times two measured ones, which traps may lower. Models of films' anneals and transistors' drift that were built on like calculations have missed their tests against measurements."}, "density_g/cm³": 6.06, "sites": "28 in 7 cells, each chosen at random, apart from its cell's others", "mean_gap_eV": {"r²SCAN": 1.09, "HSE06": 2.19, "DD-PBE0": 2.98, "HISS": 3.1, "HSE06, relaxed": 2.25}, "sites_that_trap_no_further_electrons_in_r²SCAN,_which_alone_searched_them": 0, "other_sites_by_their_stable_charge_at_the_conduction_edge,_before_any_hop": {"r²SCAN": {"+1": 28}, "HSE06": {"+1": 28}, "DD-PBE0": {"+1": 27, "−1": 1}, "HISS": {"+1": 27, "−1": 1}, "HSE06, relaxed": {"+1": 27}}, "sites_whose_lowest_way_out_found_in_r²SCAN_is_to_ionise,_by_charge": {"−1": 7}, "the level (+1/−1) from the conduction edge, in eV": {"sites": 27, "mean": {"r²SCAN": 0.92, "HSE06": 0.75, "DD-PBE0": 0.42, "HISS": 0.48, "HSE06, relaxed": 0.71}, "standard_deviation": {"r²SCAN": 0.19, "HSE06": 0.21, "DD-PBE0": 0.21, "HISS": 0.2, "HSE06, relaxed": 0.21}, "least": {"r²SCAN": 0.33, "HSE06": 0.1, "DD-PBE0": -0.24, "HISS": -0.16, "HSE06, relaxed": 0.05}, "most": {"r²SCAN": 1.23, "HSE06": 1.04, "DD-PBE0": 0.71, "HISS": 0.78, "HSE06, relaxed": 1.01}, "note": "At 12 of those 27 sites it rests on a form that is shallow in r²SCAN, with a filled level over the conduction edge or within 0.3 eV of it, and half or more of such forms ionised in a larger cell."}, "the level (+1/−1) from the conduction edge once each charge has made the most downhill of its lowest few hops, if any, in eV": {"sites": 27, "mean": {"r²SCAN": 0.92, "HSE06": 0.76, "DD-PBE0": 0.42, "HISS": 0.48, "HSE06, relaxed": 0.72}, "standard_deviation": {"r²SCAN": 0.21, "HSE06": 0.21, "DD-PBE0": 0.22, "HISS": 0.21, "HSE06, relaxed": 0.22}, "least": {"r²SCAN": 0.33, "HSE06": 0.1, "DD-PBE0": -0.24, "HISS": -0.16, "HSE06, relaxed": 0.05}, "most": {"r²SCAN": 1.37, "HSE06": 1.21, "DD-PBE0": 0.88, "HISS": 0.93, "HSE06, relaxed": 1.17}, "note": "At 12 of those 27 sites it rests on a form that is shallow in r²SCAN, with a filled level over the conduction edge or within 0.3 eV of it, and half or more of such forms ionised in a larger cell."}, "the formation energy at charge +1, in eV": {"sites": 28, "mean": {"r²SCAN": -0.98, "HSE06": -0.84, "DD-PBE0": -0.5, "HISS": -0.54, "HSE06, relaxed": -0.8}, "standard_deviation": {"r²SCAN": 0.18, "HSE06": 0.22, "DD-PBE0": 0.22, "HISS": 0.26, "HSE06, relaxed": 0.21}, "least": {"r²SCAN": -1.42, "HSE06": -1.37, "DD-PBE0": -1.04, "HISS": -1.15, "HSE06, relaxed": -1.34}, "most": {"r²SCAN": -0.71, "HSE06": -0.53, "DD-PBE0": -0.19, "HISS": -0.2, "HSE06, relaxed": -0.49}, "HSE06's_mean_by_the_metals": {"In2Zn": "-0.87 at 8 sites", "In3": "-0.73 at 3 sites", "InGaZn": "-0.59 at 3 sites", "InZn2": "-0.91 at 5 sites", "Zn3": "-0.91 at 5 sites"}}, "the formation energy at charge −1, in eV": {"sites": 27, "mean": {"r²SCAN": 0.87, "HSE06": 0.67, "DD-PBE0": 0.34, "HISS": 0.43, "HSE06, relaxed": 0.63}, "standard_deviation": {"r²SCAN": 0.38, "HSE06": 0.4, "DD-PBE0": 0.4, "HISS": 0.38, "HSE06, relaxed": 0.41}, "least": {"r²SCAN": -0.34, "HSE06": -0.66, "DD-PBE0": -1.0, "HISS": -0.89, "HSE06, relaxed": -0.73}, "most": {"r²SCAN": 1.6, "HSE06": 1.41, "DD-PBE0": 1.06, "HISS": 1.07, "HSE06, relaxed": 1.36}, "note": "At 12 of those 27 sites it rests on a form that is shallow in r²SCAN, with a filled level over the conduction edge or within 0.3 eV of it, and half or more of such forms ionised in a larger cell."}, "the highest filled Kohn–Sham level with over 8% on H, where that is near or over the valence edge, at charge −1, from the conduction edge, in eV": {"sites": 21, "mean": {"HSE06": -1.77, "DD-PBE0": -2.54, "HISS": -2.57, "HSE06, relaxed": -1.81}, "standard_deviation": {"HSE06": 0.21, "DD-PBE0": 0.21, "HISS": 0.24, "HSE06, relaxed": 0.19}, "least": {"HSE06": -2.14, "DD-PBE0": -2.93, "HISS": -2.99, "HSE06, relaxed": -2.18}, "most": {"HSE06": -1.33, "DD-PBE0": -2.09, "HISS": -2.07, "HSE06, relaxed": -1.46}, "HSE06's_mean_by_the_metals": {"In": "-1.77 at 4 sites", "InZn": "-1.81 at 4 sites", "Zn2": "-1.71 at 5 sites", "Zn3": "-1.56 at 3 sites"}, "note": "It leaves out any site whose level is buried in the valence band in one of these methods, and so may be too shallow."}, "the trapped electrons' Kohn–Sham level, where it's the highest filled one, at charge −1, from the conduction edge, in eV": {"sites": 27, "mean": {"r²SCAN": -0.22, "HSE06": -0.78, "DD-PBE0": -1.5, "HISS": -1.27, "HSE06, relaxed": -0.92}, "standard_deviation": {"r²SCAN": 0.33, "HSE06": 0.44, "DD-PBE0": 0.46, "HISS": 0.55, "HSE06, relaxed": 0.36}, "least": {"r²SCAN": -0.75, "HSE06": -1.42, "DD-PBE0": -2.16, "HISS": -2.03, "HSE06, relaxed": -1.52}, "most": {"r²SCAN": 0.35, "HSE06": 0.03, "DD-PBE0": -0.62, "HISS": -0.2, "HSE06, relaxed": -0.43}, "note": "It leaves out any site whose level is buried in the valence band in one of these methods, and so may be too shallow. At 14 of those 27 sites it rests on a form that is shallow in r²SCAN, with a filled level over the conduction edge or within 0.3 eV of it, and half or more of such forms ionised in a larger cell."}, "the level (+1/−1) from the conduction edge with H⁻ alone at −1, in eV": {"sites": 27, "mean": {"r²SCAN": 1.14, "HSE06": 1.01, "DD-PBE0": 0.67, "HISS": 0.68, "HSE06, relaxed": 0.97}, "standard_deviation": {"r²SCAN": 0.18, "HSE06": 0.18, "DD-PBE0": 0.18, "HISS": 0.19, "HSE06, relaxed": 0.18}, "least": {"r²SCAN": 0.85, "HSE06": 0.74, "DD-PBE0": 0.39, "HISS": 0.43, "HSE06, relaxed": 0.7}, "most": {"r²SCAN": 1.51, "HSE06": 1.41, "DD-PBE0": 1.08, "HISS": 1.14, "HSE06, relaxed": 1.38}}, "the formation energy at charge −1 with H⁻ alone, in eV": {"sites": 26, "mean": {"r²SCAN": 1.3, "HSE06": 1.18, "DD-PBE0": 0.83, "HISS": 0.83, "HSE06, relaxed": 1.15}, "standard_deviation": {"r²SCAN": 0.34, "HSE06": 0.32, "DD-PBE0": 0.32, "HISS": 0.33, "HSE06, relaxed": 0.32}, "least": {"r²SCAN": 0.69, "HSE06": 0.61, "DD-PBE0": 0.26, "HISS": 0.23, "HSE06, relaxed": 0.58}, "most": {"r²SCAN": 1.8, "HSE06": 1.69, "DD-PBE0": 1.35, "HISS": 1.35, "HSE06, relaxed": 1.66}, "HSE06's_mean_by_the_metals": {"In": "1.28 at 4 sites", "InGa": "1.18 at 3 sites", "InZn": "1.09 at 5 sites", "Zn2": "1.17 at 6 sites", "Zn3": "1.20 at 3 sites"}}, "the energy at charge −1 of the hydroxyl beside trapped electrons, over H⁻'s, in eV": {"sites": 26, "mean": {"r²SCAN": -0.42, "HSE06": -0.5, "DD-PBE0": -0.48, "HISS": -0.37, "HSE06, relaxed": -0.51}, "standard_deviation": {"r²SCAN": 0.37, "HSE06": 0.38, "DD-PBE0": 0.38, "HISS": 0.41, "HSE06, relaxed": 0.39}, "least": {"r²SCAN": -1.26, "HSE06": -1.38, "DD-PBE0": -1.34, "HISS": -1.22, "HSE06, relaxed": -1.45}, "most": {"r²SCAN": 0.34, "HSE06": 0.23, "DD-PBE0": 0.24, "HISS": 0.44, "HSE06, relaxed": 0.23}, "note": "At 14 of those 26 sites it rests on a form that is shallow in r²SCAN, with a filled level over the conduction edge or within 0.3 eV of it, and half or more of such forms ionised in a larger cell."}, "the barrier of the lowest hop found at charge +1 (the proton moves to another O), in eV": {"sites": 25, "mean": {"r²SCAN": 0.52, "HSE06": 0.54, "DD-PBE0": 0.54, "HISS": 0.59, "HSE06, relaxed": 0.54}, "standard_deviation": {"r²SCAN": 0.17, "HSE06": 0.18, "DD-PBE0": 0.18, "HISS": 0.23, "HSE06, relaxed": 0.18}, "least": {"r²SCAN": 0.23, "HSE06": 0.2, "DD-PBE0": 0.2, "HISS": 0.14, "HSE06, relaxed": 0.21}, "most": {"r²SCAN": 0.84, "HSE06": 0.91, "DD-PBE0": 0.91, "HISS": 0.98, "HSE06, relaxed": 0.91}, "HSE06's_mean_by_the_metals": {"In2Zn": "0.51 at 7 sites", "InGaZn": "0.48 at 3 sites", "InZn2": "0.62 at 5 sites", "Zn3": "0.54 at 5 sites"}}, "log10 of the rate per second of the lowest hop found at charge +1 (the proton moves to another O), at 100 °C": {"sites": 25, "mean": {"r²SCAN": 6.8, "HSE06": 6.6, "DD-PBE0": 6.5, "HISS": 5.8, "HSE06, relaxed": 6.6}, "standard_deviation": {"r²SCAN": 2.3, "HSE06": 2.3, "DD-PBE0": 2.4, "HISS": 2.7, "HSE06, relaxed": 2.3}}, "log10 of the rate per second of the lowest hop found at charge +1 (the proton moves to another O), at 250 °C": {"sites": 25, "mean": {"r²SCAN": 8.6, "HSE06": 8.4, "DD-PBE0": 8.3, "HISS": 7.8, "HSE06, relaxed": 8.4}, "standard_deviation": {"r²SCAN": 1.6, "HSE06": 1.7, "DD-PBE0": 1.7, "HISS": 1.9, "HSE06, relaxed": 1.7}}, "log10 of the rate per second of the lowest hop found at charge +1 (the proton moves to another O), at 400 °C": {"sites": 25, "mean": {"r²SCAN": 9.5, "HSE06": 9.4, "DD-PBE0": 9.4, "HISS": 9.0, "HSE06, relaxed": 9.4}, "standard_deviation": {"r²SCAN": 1.3, "HSE06": 1.3, "DD-PBE0": 1.3, "HISS": 1.4, "HSE06, relaxed": 1.3}}, "the barrier of the lowest hop found at charge −1 (from H on metal to a hydroxyl), in eV": {"sites": 11, "mean": {"HSE06": 1.03, "DD-PBE0": 1.05, "HISS": 1.22, "HSE06, relaxed": 1.03}, "standard_deviation": {"HSE06": 0.31, "DD-PBE0": 0.31, "HISS": 0.34, "HSE06, relaxed": 0.3}, "least": {"HSE06": 0.61, "DD-PBE0": 0.62, "HISS": 0.63, "HSE06, relaxed": 0.61}, "most": {"HSE06": 1.53, "DD-PBE0": 1.54, "HISS": 1.7, "HSE06, relaxed": 1.52}, "HSE06's_mean_by_the_metals": {"InZn": "0.95 at 3 sites", "Zn2": "1.04 at 3 sites"}, "note": "In r²SCAN the defect would probably ionise first at 3 of them, and the hop is shallow at 7 of them, where a larger cell would probably lower its barrier."}, "log10 of the rate per second of the lowest hop found at charge −1 (from H on metal to a hydroxyl), at 100 °C": {"sites": 11, "mean": {"HSE06": 0.5, "DD-PBE0": 0.2, "HISS": -2.1, "HSE06, relaxed": 0.5}, "standard_deviation": {"HSE06": 3.9, "DD-PBE0": 3.9, "HISS": 4.1, "HSE06, relaxed": 3.9}}, "log10 of the rate per second of the lowest hop found at charge −1 (from H on metal to a hydroxyl), at 250 °C": {"sites": 11, "mean": {"HSE06": 4.1, "DD-PBE0": 3.9, "HISS": 2.2, "HSE06, relaxed": 4.1}, "standard_deviation": {"HSE06": 2.7, "DD-PBE0": 2.7, "HISS": 2.9, "HSE06, relaxed": 2.7}}, "log10 of the rate per second of the lowest hop found at charge −1 (from H on metal to a hydroxyl), at 400 °C": {"sites": 11, "mean": {"HSE06": 6.2, "DD-PBE0": 6.0, "HISS": 4.7, "HSE06, relaxed": 6.2}, "standard_deviation": {"HSE06": 2.1, "DD-PBE0": 2.1, "HISS": 2.2, "HSE06, relaxed": 2.1}}, "the barrier of the lowest hop found at charge −1 (H moves among the metals), in eV": {"sites": 20, "mean": {"r²SCAN": 0.78, "HSE06": 0.81, "DD-PBE0": 0.81, "HISS": 0.89, "HSE06, relaxed": 0.81}, "standard_deviation": {"r²SCAN": 0.31, "HSE06": 0.3, "DD-PBE0": 0.3, "HISS": 0.34, "HSE06, relaxed": 0.3}, "least": {"r²SCAN": 0.34, "HSE06": 0.38, "DD-PBE0": 0.39, "HISS": 0.38, "HSE06, relaxed": 0.39}, "most": {"r²SCAN": 1.53, "HSE06": 1.49, "DD-PBE0": 1.5, "HISS": 1.59, "HSE06, relaxed": 1.49}, "HSE06's_mean_by_the_metals": {"In": "0.56 at 3 sites", "InZn": "0.68 at 4 sites", "Zn2": "0.86 at 5 sites", "Zn3": "0.70 at 3 sites"}, "note": "In r²SCAN the defect would probably ionise first at 4 of them."}, "log10 of the rate per second of the lowest hop found at charge −1 (H moves among the metals), at 100 °C": {"sites": 20, "mean": {"r²SCAN": 3.1, "HSE06": 2.7, "DD-PBE0": 2.7, "HISS": 1.6, "HSE06, relaxed": 2.8}, "standard_deviation": {"r²SCAN": 4.3, "HSE06": 4.0, "DD-PBE0": 4.0, "HISS": 4.3, "HSE06, relaxed": 4.0}}, "log10 of the rate per second of the lowest hop found at charge −1 (H moves among the metals), at 250 °C": {"sites": 20, "mean": {"r²SCAN": 6.1, "HSE06": 5.8, "DD-PBE0": 5.7, "HISS": 5.0, "HSE06, relaxed": 5.8}, "standard_deviation": {"r²SCAN": 3.1, "HSE06": 2.9, "DD-PBE0": 2.9, "HISS": 3.1, "HSE06, relaxed": 2.9}}, "log10 of the rate per second of the lowest hop found at charge −1 (H moves among the metals), at 400 °C": {"sites": 20, "mean": {"r²SCAN": 7.7, "HSE06": 7.5, "DD-PBE0": 7.4, "HISS": 6.8, "HSE06, relaxed": 7.5}, "standard_deviation": {"r²SCAN": 2.5, "HSE06": 2.3, "DD-PBE0": 2.3, "HISS": 2.4, "HSE06, relaxed": 2.3}}}